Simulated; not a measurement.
{"formula": "La3Ga2Ge2", "space_group": "C2/m", "property": "plasma frequency and Fermi velocity", "method": {"name": "r²SCAN", "program": "The DFT code and BoltzTraP2 26.3.1", "known_error": "In our tests on 28 metals, its plasma frequencies missed the measured ones by 13% in the median and were mostly too high, most of all in the magnets Fe and FeSn, at 1.7 and 2.6 times the measured."}, "notes": ["BoltzTraP2 interpolated the bands from 326 irreducible k-points. The sums over the Fermi surface are at 300 K, without spin–orbit coupling. The plasma frequency is Drude's, unscreened. All electrons are taken to have one mean free path λ, which isn't calculated. Correlations that make electrons heavier are left out."], "structure": {"cell": {"a": 11.313, "b": 4.322, "c": 8.443, "beta": 118.34}, "sites": [["La", "2a", 0, 0, 0], ["La", "4i", 0.1598, 0, 0.6217], ["Ga", "4i", 0.305, 0, 0.0723], ["Ge", "4i", 0.4566, 0, 0.6938]], "relaxed_in": "r²SCAN", "starting_structure": "a calculated one from the Alexandria database"}, "values": {"plasma_frequency_eV": 2.73, "rms_fermi_velocity_1e5_m_per_s": 3.77, "resistivity_times_mean_free_path_1e-16_ohm_m2": 26.8, "lowest_plasma_frequency_eV": 2.47, "highest_plasma_frequency_eV": 2.91, "resistivity_times_mean_free_path_along_best_axis_1e-16_ohm_m2": 24.7, "resistivity_times_mean_free_path_along_worst_axis_1e-16_ohm_m2": 29.8}, "ground_state": {"method": "r²SCAN", "program": "dft", "energy_above_hull_meV_per_atom": 29, "magnetic_order": "none"}, "notes_on_the_results": {"notes": ["The plasma frequency is 2.91 eV along b, 2.78 at 8° from the normal to the ab plane and 2.47 at 8° from a, with a root mean square of 2.73. On their own k-mesh, these sums have 0.52 states per eV and atom at the Fermi level.", "The resistivity times λ is 24.7 × 10⁻¹⁶ Ω m² along b, 26.3 at 13° from the normal to the ab plane and 29.8 at 13° from a, with a harmonic mean of 26.8."]}, "run_times": {"this_property": ["r²SCAN single point with band energies, 3 runs (7 atoms, 240 k-points): from 9 s (bands at 124 k-points) to 16 s (bands at 320 k-points) on 16 vCPUs (AMD EPYC), summing to 36 s.", "BoltzTraP2, band interpolation and Boltzmann transport, 2 runs (7 atoms): 4 s (4 bands, 124 irreducible k-points) and 4 s (5 bands, 326 irreducible k-points) on 4 vCPUs (Intel Xeon).", "Together these used 10 vCPU-minutes."]}}